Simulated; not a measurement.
{"formula": "PdPt9Al2", "space_group": "P4/mmm", "property": "Bader charges", "method": {"name": "r²SCAN, with Bader's analysis of the density", "program": "our DFT code", "known_error": "In our tests on over 100 crystals, our DFT code's and VASP's mean charges of an element differed by 0.01 e in the median, and by about 0.3 e at most, in perchlorates, where our DFT code's match a calculation with all the electrons."}, "notes": ["Sites are numbered by element in the order of the structure's list, and are given only where an element's atoms differ by 0.05 e or more.", "A Bader charge is not an oxidation state: in a salt it's usually smaller, and in an alloy it also counts how the atoms share the space.", "Our own script averages the atoms' charges, and gives any maximum of the density on a bond between two like atoms of a non-metal or metalloid to those atoms.", "Electrons between the atoms, as in an electride, count as an atom's unless the density has a maximum there.", "The values leave out spin–orbit coupling."], "structure": {"cell": {"a": 3.912, "c": 11.666}, "sites": [["Pd", "1a", 0, 0, 0], ["Pt", "1c", 0.5, 0.5, 0], ["Pt", "2e", 0, 0.5, 0.5], ["Pt", "2h", 0.5, 0.5, 0.3363], ["Pt", "4i", 0, 0.5, 0.1724], ["Al", "2g", 0, 0, 0.331]], "relaxed_in": "r²SCAN", "starting_structure": "a calculated one from the Alexandria database"}, "values": {"mean_charges_e": {"Pd": 0.16, "Pt": -0.51, "Al": 2.21}, "charges_of_unlike_sites_e": {"Pt1": -0.14, "Pt2": -0.68, "Pt3": -0.63, "Pt4": -0.46}, "mean_basin_volumes_Å3": {"Pd": 13.7, "Pt": 17.2, "Al": 5.0}}, "ground_state": {"method": "r²SCAN", "program": "our DFT code", "energy_above_hull_meV_per_atom": 15, "magnetic_order": "none"}, "run_times": {"this_property": ["Our DFT code, r²SCAN single point with Bader charges (12 atoms, 486 k-points): 34 s on 4 vCPUs (AMD EPYC)."]}}